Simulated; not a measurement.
{"formula": "RbFeBP2O8(OH)", "space_group": "P2_1/c", "property": "electric field gradients and quadrupole couplings", "method": {"name": "r²SCAN+U (U = 2.5 eV on Fe)", "program": "dft", "known_error": "In our tests on 74 crystals, none a known magnet or with a U, 83 quadrupole couplings lay typically 10% from the measured ones, but small ones can be far off, and in four salts with nearly degenerate d orbitals Fe's Mössbauer splittings were mostly 1.6 to 3 times too large."}, "notes": ["The gradients are for atoms at rest. Vzz is the tensor's principal value of largest size. A coupling is the size of eQVzz/h, for the isotope's tabulated quadrupole moment Q (Stone, IAEA, INDC(NDS)-0833, 2021). A site's number counts its element's sites in the structure's order.", "The gradients are those of the magnetic state, whose order, uneven filling of the orbitals or slight distortion can give a site a gradient or an asymmetry that the structure's symmetry forbids. Where it makes a site's atoms differ, the largest is given. An NQR line leaves out the hyperfine field of that order, which would split it.", "Our tests had no ²H. Where water or a CH₃, NH₃ or NH₄ group turns, a measured coupling is an average, and can be far smaller.", "The remaining notes are on the crystal's structure and ground state.", "In our tests on oxides, the gap in r²SCAN with a U missed measured ones by 0.5 eV on average, and was about as often too wide as too narrow.", "r²SCAN+U can choose the wrong magnetic order, or give one to a crystal that really has none."], "caution": "Some of these results are doubtful; see the notes after them.", "structure": {"cell": {"a": 9.43, "b": 8.342, "c": 9.721, "beta": 102.06}, "sites": [["Rb", "4e", 0.1917, 0.0996, 0.065], ["Fe", "4e", 0.2076, 0.6559, 0.9328], ["H", "4e", 0.4003, 0.0777, 0.5055], ["B", "4e", 0.3342, 0.0598, 0.6943], ["P", "4e", 0.075, 0.5613, 0.2079], ["P", "4e", 0.4207, 0.7401, 0.7185], ["O", "4e", 0.0748, 0.5116, 0.8072], ["O", "4e", 0.0905, 0.6648, 0.0826], ["O", "4e", 0.1066, 0.6529, 0.3477], ["O", "4e", 0.1892, 0.0792, 0.7238], ["O", "4e", 0.3139, 0.0509, 0.5389], ["O", "4e", 0.3473, 0.6292, 0.8061], ["O", "4e", 0.3641, 0.7185, 0.5619], ["O", "4e", 0.4128, 0.2058, 0.7464], ["O", "4e", 0.41, 0.582, 0.2634]], "relaxed_in": "r²SCAN+U (U = 2.5 eV on Fe)", "starting_structure": "a calculated one from the Materials Project"}, "values": {"sites": {"Rb": {"Vzz_1e21_V_per_m2": -2.64, "asymmetry": 0.98, "isotope": "87Rb", "quadrupole_coupling_size_MHz": 8.51, "highest_NQR_line_MHz": 4.89}, "Fe": {"Vzz_1e21_V_per_m2": 2.16, "asymmetry": 0.99}, "H": {"Vzz_1e21_V_per_m2": 4.32, "asymmetry": 0.07, "isotope": "2H", "quadrupole_coupling_size_MHz": 0.298, "highest_NQR_line_MHz": 0.229}, "B": {"Vzz_1e21_V_per_m2": -0.2, "asymmetry": 0.57, "Vzz_axis": "at 21° to its shortest bond (to O)", "isotope": "11B", "quadrupole_coupling_size_MHz": 0.2, "highest_NQR_line_MHz": 0.105}, "P1": {"Vzz_1e21_V_per_m2": 2.81, "asymmetry": 0.29}, "P2": {"Vzz_1e21_V_per_m2": -3.21, "asymmetry": 0.37}, "O1": {"Vzz_1e21_V_per_m2": 9.36, "asymmetry": 0.18, "isotope": "17O", "quadrupole_coupling_size_MHz": 5.79, "highest_NQR_line_MHz": 1.73}, "O2": {"Vzz_1e21_V_per_m2": 9.1, "asymmetry": 0.3, "isotope": "17O", "quadrupole_coupling_size_MHz": 5.63, "highest_NQR_line_MHz": 1.66}, "O3": {"Vzz_1e21_V_per_m2": 9.46, "asymmetry": 0.3, "isotope": "17O", "quadrupole_coupling_size_MHz": 5.86, "highest_NQR_line_MHz": 1.73}, "O4": {"Vzz_1e21_V_per_m2": 11.2, "asymmetry": 0.61, "isotope": "17O", "quadrupole_coupling_size_MHz": 6.91, "highest_NQR_line_MHz": 1.95}, "O5": {"Vzz_1e21_V_per_m2": 12.9, "asymmetry": 0.88, "isotope": "17O", "quadrupole_coupling_size_MHz": 7.96, "highest_NQR_line_MHz": 2.14}, "O6": {"Vzz_1e21_V_per_m2": 9.26, "asymmetry": 0.32, "isotope": "17O", "quadrupole_coupling_size_MHz": 5.73, "highest_NQR_line_MHz": 1.69}, "O7": {"Vzz_1e21_V_per_m2": 8.8, "asymmetry": 0.32, "isotope": "17O", "quadrupole_coupling_size_MHz": 5.45, "highest_NQR_line_MHz": 1.6}, "O8": {"Vzz_1e21_V_per_m2": 12.0, "asymmetry": 0.41, "isotope": "17O", "quadrupole_coupling_size_MHz": 7.4, "highest_NQR_line_MHz": 2.15}, "O9": {"Vzz_1e21_V_per_m2": 12.4, "asymmetry": 0.33, "isotope": "17O", "quadrupole_coupling_size_MHz": 7.7, "highest_NQR_line_MHz": 2.26}}}, "ground_state": {"method": "r²SCAN+U", "program": "dft", "energy_above_hull_meV_per_atom": 0, "magnetic_order": "antiferromagnetic"}, "notes_on_the_results": {"notes": ["By Löwdin's projections, B's p orbital along the axis of Vzz holds 0.58 electrons, and the two across it 0.58 each on average. These counts move charge from anions to cations, so they compare only between sites with like neighbours, and to about 0.03 electron. In our tests an imbalance of under 0.2 electron followed the gradient poorly.", "Where the asymmetry is near 1, Vzz's sign and axis say little."]}, "run_times": {"this_property": ["r²SCAN+U single point with electric field gradients (60 atoms, 54 k-points, spin-polarised): 1.9 min on 16 vCPUs (AMD EPYC).", "r²SCAN+U single point (60 atoms, 54 k-points, spin-polarised): 2.8 min on 16 vCPUs (AMD EPYC).", "Together these used 74 vCPU-minutes."]}}